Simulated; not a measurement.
{"formula": "CaZnSiO4·H2O", "space_group": "Cc", "property": "Bader charges", "method": {"name": "r²SCAN, with Bader's analysis of the density", "program": "our DFT code", "known_error": "In our tests on over 100 crystals, our DFT code's and VASP's mean charges of an element differed by 0.01 e in the median, and by about 0.3 e at most, in perchlorates, where our DFT code's match a calculation with all the electrons."}, "notes": ["Sites are numbered by element in the order of the structure's list, and are given only where an element's atoms differ by 0.05 e or more.", "A Bader charge is not an oxidation state: in a salt it's usually smaller, and in an alloy it also counts how the atoms share the space.", "Our own script averages the atoms' charges, and gives any maximum of the density on a bond between two like atoms of a non-metal or metalloid to those atoms.", "The remaining notes are on the crystal's structure and ground state.", "The gap in r²SCAN is typically 20 to 30% too narrow, by our tests."], "structure": {"cell": {"a": 5.111, "b": 15.859, "c": 5.413, "beta": 103.27}, "sites": [["Ca", "4a", 0, 0.0726, 0], ["Zn", "4a", 0.1545, 0.2495, 0.3603], ["H", "4a", 0.2994, 0.0826, 0.5793], ["H", "4a", 0.4717, 0.0125, 0.7533], ["Si", "4a", 0.1647, 0.3619, 0.8788], ["O", "4a", 0.2563, 0.4547, 0.8063], ["O", "4a", 0.2809, 0.3405, 0.1774], ["O", "4a", 0.293, 0.0418, 0.7153], ["O", "4a", 0.2911, 0.2927, 0.7068], ["O", "4a", 0.3365, 0.1438, 0.3112]], "relaxed_in": "r²SCAN", "starting_structure": "a measured one from the Crystallography Open Database"}, "values": {"mean_charges_e": {"Ca": 1.64, "Zn": 1.35, "H": 0.63, "Si": 3.3, "O": -1.51}, "charges_of_unlike_sites_e": {"O1": -1.6, "O2": -1.56, "O3": -1.31, "O4": -1.52, "O5": -1.56}, "mean_basin_volumes_Å3": {"Ca": 11.8, "Zn": 11.1, "H": 1.5, "Si": 2.8, "O": 15.6}}, "ground_state": {"method": "r²SCAN", "program": "our DFT code", "energy_above_hull_meV_per_atom": 0, "magnetic_order": "none"}, "run_times": {"this_property": ["Our DFT code, r²SCAN single point with Bader charges (20 atoms, 216 k-points): 14 s on 16 vCPUs (AMD EPYC)."]}}